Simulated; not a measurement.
{"formula": "C3H4AgN3", "space_group": "Pna2_1", "property": "dielectric response", "method": {"name": "r²SCAN perturbation theory for the field, and r²SCAN+rVV10 finite displacements for the vibrations, at 0 K", "program": "dft", "known_error": "In our tests against measurements, in r²SCAN, electronic permittivities under 5, in transition metals' compounds, were typically 10% off (4 crystals), and static ones under 20 were 4% off (85, mostly measured at room temperature), but no tested crystal was molecular or hydrogen-bonded."}, "notes": ["Harmonic stretches of bonds to H lie several per cent above the real ones.", "Any group that turns in the real crystal, and would add to the static permittivity, is held here in one orientation.", "The indices and the reflectance, at normal incidence, hold well below the gap and above the vibrations, and the polarisability is by Clausius and Mossotti's relation. A single permittivity is a mean over directions, and the single index and the reflectance follow from the mean electronic permittivity. The principal indices are listed lowest first, and the birefringence is their spread.", "Tensors have x along a and y in the plane of a and b, and a Born tensor is that of the atom at its site's listed position, with a row for each direction of the field. An element's sites are numbered in the structure's order.", "The listed frequencies are harmonic, at Γ and transverse, with each degenerate set given once. Stability away from Γ wasn't calculated.", "The static permittivity is for a cell that keeps its shape, so it leaves out any part from a piezoelectric strain.", "The remaining notes are on the crystal's structure and ground state.", "The gap in r²SCAN+rVV10 is typically 20 to 30% too narrow, by our tests."], "structure": {"cell": {"a": 11.099, "b": 11.024, "c": 3.505}, "sites": [["Ag", "4a", 0.1149, 0.0998, 0], ["C", "4a", 0.0702, 0.6379, 0.345], ["C", "4a", 0.1316, 0.7443, 0.5128], ["C", "4a", 0.236, 0.3598, 0.2431], ["N", "4a", 0.0765, 0.8478, 0.5953], ["N", "4a", 0.1627, 0.9233, 0.7435], ["N", "4a", 0.25, 0.7473, 0.6023], ["H", "4a", 0.014, 0.3334, 0.7122], ["H", "4a", 0.0494, 0.5699, 0.5627], ["H", "4a", 0.1284, 0.5954, 0.1331], ["H", "4a", 0.1518, 0.3954, 0.347]], "relaxed_in": "r²SCAN+rVV10", "starting_structure": "a measured one from the Crystallography Open Database"}, "values": {"static_permittivity": 4.05, "electronic_permittivity": 3.16, "ionic_permittivity": 0.88, "refractive_index": 1.78, "principal_refractive_indices": [1.648, 1.827, 1.854], "birefringence": 0.206, "reflectance_below_the_gap": 0.079, "electronic_polarisability_Å3_per_formula_unit": 10.7, "static_permittivity_tensor": [[4.1, 0, 0], [0, 4.44, 0], [0, 0, 3.6]], "electronic_permittivity_tensor": [[3.34, 0, 0], [0, 3.44, 0], [0, 0, 2.72]], "born_charges_e": [{"site": "Ag", "mean": 1.03, "tensor": [[1.17, 0.18, -0.02], [0.09, 1.23, 0.15], [-0.04, 0.11, 0.69]]}, {"site": "C1", "mean": -0.02, "tensor": [[-0.01, -0.06, -0.02], [0.03, -0.11, -0.08], [-0.03, -0.15, 0.07]]}, {"site": "C2", "mean": 0.42, "tensor": [[0.69, 0.02, 0.16], [-0.06, 0.42, 0.12], [0.13, 0.17, 0.15]]}, {"site": "C3", "mean": 0.31, "tensor": [[0.14, 0.22, -0.01], [0.19, 0.7, 0.27], [-0.03, 0.22, 0.08]]}, {"site": "N1", "mean": -0.53, "tensor": [[-0.72, 0.08, -0.03], [0.47, -0.5, 0.02], [0.04, -0.06, -0.36]]}, {"site": "N2", "mean": -0.57, "tensor": [[-0.44, 0.32, 0.04], [0.11, -0.86, -0.12], [0.02, -0.07, -0.4]]}, {"site": "N3", "mean": -0.85, "tensor": [[-1.01, 0.29, -0.09], [0.14, -1.08, -0.28], [-0.13, -0.19, -0.47]]}, {"site": "H1", "mean": 0.04, "tensor": [[-0.01, 0.11, 0.11], [0, 0.07, 0.04], [0.1, -0.05, 0.07]]}, {"site": "H2", "mean": 0.01, "tensor": [[0.12, -0.09, 0.03], [-0.08, -0.09, 0.19], [-0.01, 0.05, -0.02]]}, {"site": "H3", "mean": 0.04, "tensor": [[0.03, -0.05, 0.05], [0.01, 0.08, -0.17], [0.09, -0.08, 0.02]]}, {"site": "H4", "mean": 0.11, "tensor": [[0.03, 0.02, 0.07], [0.05, 0.14, -0.06], [0.06, -0.06, 0.16]]}], "infrared_active_frequencies_cm-1": [37, 39, 42, 53, 58, 60, 76, 102, 110, 112, 115, 117, 122, 123, 130, 141, 142, 150, 158, 160, 175, 232, 242, 248, 248, 256, 256, 320, 324, 332, 399, 400, 404, 679, 680, 681, 704, 704, 705, 714, 715, 721, 841, 842, 842, 1001, 1002, 1002, 1029, 1029, 1034, 1057, 1060, 1063, 1075, 1075, 1075, 1096, 1097, 1099, 1216, 1217, 1220, 1307, 1308, 1308, 1364, 1367, 1368, 1383, 1386, 1386, 1453, 1457, 1465, 1477, 1479, 1481, 1498, 1498, 1502, 1525, 1530, 1531, 3017, 3019, 3019, 3083, 3085, 3085, 3125, 3125, 3125, 3262, 3262, 3262], "permittivity_that_each_adds": [0.01, 0.01, 0.01, 0.03, 0.03, 0.12, 0.1, 0.0, 0.0, 0.07, 0.04, 0.04, 0.02, 0.02, 0.03, 0.02, 0.03, 0.01, 0.02, 0.05, 0.01, 0.05, 0.02, 0.0, 0.0, 0.0, 0.02, 0.01, 0.0, 0.0, 0.0, 0.02, 0.01, 0.0, 0.0, 0.01, 0.0, 0.0, 0.0, 0.0, 0.0, 0.0, 0.0, 0.0, 0.0, 0.0, 0.0, 0.0, 0.0, 0.0, 0.0, 0.0, 0.0, 0.0, 0.0, 0.0, 0.0, 0.0, 0.0, 0.0, 0.0, 0.01, 0.0, 0.0, 0.0, 0.0, 0.0, 0.0, 0.0, 0.0, 0.0, 0.0, 0.0, 0.0, 0.0, 0.0, 0.01, 0.0, 0.0, 0.0, 0.0, 0.0, 0.0, 0.0, 0.0, 0.0, 0.0, 0.0, 0.0, 0.0, 0.0, 0.0, 0.0, 0.0, 0.0, 0.0], "other_optical_frequencies_cm-1": [27, 46, 76, 106, 112, 126, 151, 190, 243, 244, 331, 405, 680, 705, 716, 842, 1005, 1033, 1057, 1072, 1093, 1215, 1310, 1369, 1384, 1448, 1477, 1501, 1536, 3018, 3083, 3125, 3262], "highest_polar_longitudinal_frequency_cm-1": 3262}, "ground_state": {"method": "r²SCAN+rVV10", "program": "dft", "energy_above_hull_meV_per_atom": 216, "magnetic_order": "none"}, "notes_on_the_results": {"notes": ["Of the 0.88 that the ions add to the mean permittivity, 0.12 comes from the vibration at 61 cm⁻¹ (kinetic energy 35% N, 34% Ag and 28% C), 0.10 from that at 76 cm⁻¹ (51% Ag, 27% C and 17% N) and 0.07 from that at 112 cm⁻¹ (89% N). The polar vibrations' mean frequency, weighted by what each adds and taken over inverse squares, is 95 cm⁻¹. That leaves out those under 53 cm⁻¹, which together add only 0.03.", "The lowest optical vibration's kinetic energy is 87% Ag and 11% N, and the highest one's 91% H.", "The remaining notes are on the crystal's structure and ground state.", "Its volume ends 8% smaller and its cell's c ends 8% shorter than in the measured structure from which it began."]}, "run_times": {"this_property": ["r²SCAN+rVV10 finite-difference Γ-point phonons with their ground state (44 atoms, 24 k-points): 4.2 min on 16 vCPUs (AMD EPYC).", "r²SCAN DFPT permittivity and Born charges with their ground state (44 atoms, 24 k-points, further k-points of its own for the field's response): 41 s on 16 vCPUs (Intel Xeon).", "Together these used 79 vCPU-minutes."]}}